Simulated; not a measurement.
{"formula": "Nb3MoO8", "space_group": "Cm", "property": "magnetic ground state among collinear orders", "method": {"name": "r²SCAN+U (U = 2.7 eV on Mo)", "program": "dft", "known_error": "On oxides and halides with a U in our tests, it told rightly whether a magnet has a net moment or is an antiferromagnet in 158 of 184, missed measured ordered moments by 0.3 μB on average, and gave an order to 10 of 11 that really have none. Its competing phases and elements may have used one too. Put on one zero, their energies agreed within 0.13 meV per atom in nine of ten, but about one magnetic run in fifty ended in another state."}, "notes": ["The moments are spins alone, and a site's is that within a sphere whose radius is about 0.4 of its atom's shortest bond. That holds only a third to three quarters of a 4d or 5d ion's spin.", "A label such as Nb1 counts that element's sites, in the structure's order.", "The gap in r²SCAN+U may be too narrow, but a U on Mo or W can also open a gap in a crystal that is really a metal."], "caution": "Some of these results are doubtful; see the notes after them.", "structure": {"cell": {"a": 12.698, "b": 4.034, "c": 6.819, "beta": 107.48}, "sites": [["Nb", "2a", 0, 0, 0], ["Nb", "2a", 0.097, 0, 0.5804], ["Nb", "2a", 0.3037, 0, 0.0141], ["Mo", "2a", 0.4032, 0, 0.6029], ["O", "2a", 0.0596, 0, 0.2875], ["O", "2a", 0.143, 0, 0.9359], ["O", "2a", 0.2506, 0, 0.6647], ["O", "2a", 0.3416, 0, 0.2897], ["O", "2a", 0.4592, 0, 0.9453], ["O", "2a", 0.5668, 0, 0.5879], ["O", "2a", 0.8321, 0, 0.9772], ["O", "2a", 0.9449, 0, 0.6518]], "relaxed_in": "r²SCAN+U (U = 2.7 eV on Mo)", "starting_structure": "a calculated one from the Alexandria database"}, "values": {"magnetic_order": "antiferromagnetic", "kind_of_order_is_decided_in_this_method": false, "net_moment_μB_per_formula_unit": 0.0, "site_moments_μB": {"Nb1": [0.37, -0.37], "Nb2": [0.2, -0.2], "Nb3": [0.18, -0.18], "Mo": [1.6, -1.6], "O1": [0.06, -0.06], "O2": [0.04, -0.04], "O4": [0.04, -0.04]}, "list_of_orders": [{"order": "spins opposed in all of the Mo–Mo pairs at 4.03 Å, half at 6.63 Å and none at 6.83 Å (0.3 μB on only 2/3 of the Nb)", "energy_meV_per_magnetic_atom": -22}, {"order": "spins opposed in none of the Mo–Mo pairs at 4.03 Å, all at 6.63 Å and none at 6.83 Å (0.3 μB on only 2/3 of the Nb)", "energy_meV_per_magnetic_atom": -12.1}, {"order": "parallel spins on Mo with Nb1 opposed (0.3 μB on only 2/3 of the Nb)", "energy_meV_per_magnetic_atom": 0}, {"order": "parallel spins (0.3 μB on only 2/3 of the Nb)", "energy_meV_per_magnetic_atom": 5.6}, {"order": "the ground state's order (spins opposed in all of the Mo–Mo pairs at 4.03 Å, half at 6.63 Å and all at 6.83 Å)", "energy_meV_per_magnetic_atom": 34}]}, "ground_state": {"method": "r²SCAN+U", "program": "dft", "energy_above_hull_meV_per_atom": 108}, "notes_on_the_results": {"notes": ["A second start reached a lower form with another magnetic state, so the kind of order isn't decided.", "By their coarse meshes of k-points, the list's energies can be several meV off.", "Started from a learned potential's guess instead, DFT relaxes the crystal into another form, with space group P1 and 13.73 Å³ per atom, which is 19 meV per atom lower, and which the energy above the hull doesn't count. That form is ferromagnetic, with moments of up to 1.62 μB within atomic spheres.", "The lowest calculated mixture of competing phases rests on the fitted energy of Mo, with which that metal's compounds are usually off by 0.1 eV for each of its atoms, and seldom by over 0.3. Alloys and other metal-rich compounds of Mo are left out in r²SCAN+U, and one of them might lower the mixture.", "Spins are opposed in all of the Mo–Mo pairs at 4.03 Å. The spins form alternating (1 1 −1) layers, 3.4 Å apart. The pairs that O bridges at over 140° are Nb–O–Nb at 3.78 to 4.03 Å (150 to 171°), 3/5 opposed; Mo–O–Nb at 3.84 Å (152 to 173°), all parallel; and Mo–O–Mo at 4.03 Å (150°), all opposed.", "This is the lowest state found from eight collinear starts. The list's distances and energies, per Mo, are from rougher runs with fewer k-points, on the structure to which parallel spins first relaxed. With the two compared states relaxed and with the full k-points, this state lies 41 meV per Mo below the state whose large Mo spins are parallel. The order that is lowest in the list ends 9.9 meV per Mo above this one. The list leaves out further states, from +9.1 up. In the list, the states at −12.1, 0 and +5.6 are metals.", "Parallel spins gain 12.9 meV per Mo in another structure, to which an opposed order led, and the comparison allows for that.", "In its magnetic order, a distortion strains the crystal by up to 0.2% and shifts atoms by up to 0.02 Å, which is averaged out in the structure that is given.", "The electrons with a U may settle in several states, and this is the lowest that a search found in this cell."]}}